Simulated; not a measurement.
{"formula": "TlTa(PO4)2", "space_group": "C2/m", "property": "relaxed structure and formation energy", "method": {"name": "r²SCAN", "program": "our DFT code", "known_error": "On oxides and halides in our tests, it missed measured formation enthalpies by 0.07 eV per atom and volumes by 1% on average. Its competing phases and elements may have used any of our builds. Put on one zero, their energies agreed within 0.13 meV per atom in nine of ten, but about one magnetic run in fifty ended in another state."}, "notes": ["A learned potential took the relaxation's first steps, and DFT finished it. No distortion of lower symmetry was looked for, except any that an order of spins or orbitals brings, so the crystal may be unstable against one.", "The values with spin–orbit coupling rest on a further run, with no atom moved. All the others leave it out. In our tests on six compounds, our DFT code and VASP differed by 0.01 eV per atom on average in the coupling's effect on the formation energy.", "The hull is built from a list of measured and predicted phases of these elements, in the same method. Most of those were relaxed by a learned potential and then loosely by DFT, which in a few left the potential's cell as it was.", "In our tests the cohesive energies of 22 transition metals missed by 0.4 eV per atom on average, and a compound carries its elements' errors in proportion.", "Without spin–orbit coupling, which lowers free atoms of Tl, Pb, Bi and Po, the cohesive energy is too high.", "A label such as O1 counts that element's sites, in the structure's order.", "The formation energy is relative to hcp Tl, bcc Ta, black P (measured enthalpies usually start from red P or else from white P, which lies higher) and O₂ molecules.", "In a wide-gap oxide of Ti, V, Nb, Ta, Mo or W, the gap in r²SCAN is typically 0 to 15% below the measured edge of absorption, by our tests."], "structure": {"cell": {"a": 8.645, "b": 5.238, "c": 8.365, "beta": 92.91}, "sites": [["Tl", "2a", 0, 0, 0], ["Ta", "2c", 0, 0, 0.5], ["P", "4i", 0.3561, 0, 0.7044], ["O", "4i", 0.2136, 0, 0.5826], ["O", "4i", 0.3162, 0, 0.8741], ["O", "8j", 0.0465, 0.2633, 0.341]], "relaxed_in": "r²SCAN", "before_relaxation": {"source": "a calculated one from the Open Quantum Materials Database", "space_group": "C2/m", "cell": {"a": 8.512, "b": 5.239, "c": 8.144, "beta": 93.44}, "sites": [["Tl", "2a", 0, 0, 0], ["Ta", "2c", 0, 0, 0.5], ["P", "4i", 0.3605, 0, 0.7105], ["O", "4i", 0.2205, 0, 0.5769], ["O", "4i", 0.3138, 0, 0.8832], ["O", "8j", 0.0381, 0.2629, 0.3324]]}}, "values": {"formation_energy_eV_per_atom": -2.475, "energy_above_hull_meV_per_atom": 0, "cohesive_energy_eV_per_atom": 5.77, "band_gap_eV": 3.72, "gap_is_direct": false, "least_direct_gap_eV": 3.79, "density_g_per_cm3": 5.05, "volume_Å3_per_atom": 15.76, "magnetic_order": "none", "formation_energy_with_spin_orbit_eV_per_atom": -2.456, "band_gap_with_spin_orbit_eV": 3.64, "least_direct_gap_with_spin_orbit_eV": 3.72, "dimensions_of_bonding": 3, "is_polar": false, "nearest_neighbours_Å": {"P–O": 1.48, "Ta–O": 1.94, "Tl–O": 2.98}, "neighbours": {"Tl": "10 O (2 at 2.98, 4 at 3.18 and 4 at 3.21 Å)", "Ta": "6 O (2 at 1.94 and 4 at 1.97 Å) [TaO₆ octahedron]", "P": "4 O (1 at 1.48 and 3 at 1.56 Å)", "O1": "1 P at 1.56 Å and 1 Ta at 1.94 Å (P–O–Ta 160°)", "O2": "1 P at 1.48 Å and 3 Tl (1 at 2.98 and 2 at 3.21 Å)", "O3": "1 P at 1.56 Å, 1 Ta at 1.97 Å (P–O–Ta 149°) and 1 Tl at 3.18 Å"}, "lowest_mixture_of_other_formulas": [{"formula": "TaO(PO4)", "space_group": "Pnma", "share_of_atoms": 0.583, "formation_energy_eV_per_atom": -2.812, "structure_is_from": "the Materials Project"}, {"formula": "TlPO3", "space_group": "P-42_1c", "share_of_atoms": 0.417, "formation_energy_eV_per_atom": -1.987, "structure_is_from": "the Materials Project"}], "energy_above_that_mixture_meV_per_atom": -7}, "notes_on_the_results": {"notes": ["Through its 10 O, Tl shares edges with 6 Tl, 2 Ta and 4 P, and corners with 2 P. Through its 6 O, Ta shares edges with 2 Tl, and corners with 6 P. Through its 4 O, P shares edges with 2 Tl, and corners with 1 Tl and 3 Ta.", "An estimate puts this formula's other structure higher. It rests on a stored DFT result in our DFT code's r²SCAN+rVV10, shifted by a fit to the scale of our DFT code's r²SCAN. Only the shift depends on a structure that a learned potential relaxed. The nearest is in space group P-3m1, and is estimated to lie about 20 meV per atom higher.", "The relaxed crystal is itself among the listed phases, one from OQMD.", "No moments survive from a start with parallel spins.", "The band gap is indirect, from the zone-boundary point k = (1, 0, −0.5) to the zone-boundary point k = (0, 0, 0.5). The least direct gap lies at the zone-boundary point k = (1, 0, −0.5). Here k is in the reciprocal axes of the conventional cell."]}, "run_times": {"relaxation_and_ground_state": ["The learned potential PET-MAD, first guess at the structure, which DFT may not use (12 atoms): 15 s on 4 vCPUs (Intel Xeon).", "Our DFT code, r²SCAN single point, 2 runs (12 atoms): 4 s (36 k-points) and 8 s (48 k-points, spin-polarised) on 4 vCPUs (AMD EPYC).", "Our DFT code, r²SCAN relaxation (12 atoms, 48 k-points, 8 steps): 25 s on 4 vCPUs (Intel Xeon).", "Our DFT code, r²SCAN relaxation (12 atoms, 243 k-points, 2 steps): 10 s on 16 vCPUs (Intel Xeon).", "Our DFT code, r²SCAN single point with band energies (12 atoms, 48 k-points, bands at 104 k-points): 9 s on 16 vCPUs (Intel Xeon).", "Our DFT code, r²SCAN single point with band energies, 3 runs (12 atoms, 48 k-points): from 5 s (bands at 15 k-points) to 8 s (bands at 45 k-points) on 4 vCPUs (AMD EPYC), summing to 19 s.", "Our DFT code, r²SCAN+SOC single point with band energies (12 atoms, 36 k-points, bands at 10 k-points): 8 s on 16 vCPUs (Intel Xeon).", "Together these used 12 vCPU-minutes."]}}